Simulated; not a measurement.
{"step": "cyclo[C(CHCH2)CCCHCH]* → cyclo[C(CHCH)CCCHCH]* + H*", "face": "NiAl(100)", "about": "Part of a network of reactions for the thermal atomic layer deposition of NiAl on itself. The slab was cut from the crystal at rev-vdW-DF2's lattice (a = 2.881 Å), and is 8.6 Å thick, with its lowest 57% of atoms held and Al outermost. In rev-vdW-DF2 its surface energy is 26% above that of the lowest face that was tried, (110), at chemical potentials midway between those of the film's equilibria with its two neighbouring solids. In rev-vdW-DF2's tests of this slab with Cl, CO and an adatom, a finer k-mesh than the energies' moved an energy of adsorption by up to 0.02 eV (1.4%), a wider cell (where the site was the same) by 0.007 eV (0.4%), and more held layers by 0.03 eV (1.9%), where the percentages are of those energies' mean size.", "method": "Plane-wave PAW DFT in our DFT code. rev-vdW-DF2 made the structures and vibrations, from starts that learned potentials proposed, and r²SCAN+rVV10, optB88-vdW and RPBE are single points on those structures. optB88-vdW is close kin to rev-vdW-DF2, so their agreement shows little, and RPBE has no dispersion, so it binds large fragments too weakly. A star marks what is adsorbed. Each fragment is alone in its cell on a clean face, where a film that grows is crowded and rough. Energies are electronic, with no zero-point energy unless they say so. The slab is Al48Ni36, with its lowest 48 atoms held, in a cell of 1.00 nm² by 27.5 Å, with a dipole correction. Its k-mesh is 2×2 shifted for structures and 3×3 shifted for energies, which are extrapolated from a Gaussian smearing of 0.2 eV. Each energy had a search for lower electronic states. rev-vdW-DF2's also tested for a magnet, and the other methods have spin only where it found one. Wavenumbers are with the slab held still, so by the reduced mass the stretch of a bond to one of its atoms is too low, by up to about half where that atom is much the lighter. Reactants and products are each at their lowest found, and apart, from runs that aren't among those timed here. Atoms count as bonded within 1.22 times the sum of their covalent radii plus 0.1 Å, and hollows of different stacking aren't told apart.", "search": "The learned potential PET-MAD began 18 scans and 40 guesses with the bonds half made, and refined the lowest, which it also tried at 24 other places. Another learned potential climbed from 32 copies of the lowest tops. DFT tried 1 of the lowest paths, and a lower one may exist. Moves between sites and conformers are taken to be faster than the step. One calculator jumped between all these structures, which is the likely cause of any warning on its trajectory's energy.", "known_errors": ["Against 15 barriers of small molecules on Ru, Rh, Ir and NiAl, derived from measurements (three are those of functionals that match molecular beams, one of them RPBE), the mean absolute error was 0.41 eV (46% of the mean size) in rev-vdW-DF2, 0.50 (55%) in r²SCAN+rVV10, 0.35 (39%) in optB88-vdW and 0.16 (18%) in RPBE. On average rev-vdW-DF2 put the 7 from the gas 0.56 eV (77%) too low, the 5 splittings on the surface 0.29 eV (31%) too low and the 3 recombinations 0.28 eV (22%) too high. In rev-vdW-DF2, 29 differences between them of over 0.2 eV (0.87 on average) were 58% off, and 86% had the right sign. So rev-vdW-DF2 missed our pass mark (0.2 eV and 25%, with differences under 50% off and 85% right in sign). RPBE met it. Trends between faces are barely tested. No measured case had a halogen, a precursor or a large ligand, or was on Mo or a silicide.", "A random 162 steps were searched again on PET-MAD alone, about three times as hard and from another seed. In rev-vdW-DF2 its top was over 0.1 eV lower (about 14% of a typical barrier) in 24, and that much higher in 11. Only 10 of the lower ones were converged saddles that lead to the products, and those were at most 0.5 eV lower.", "As a test of the program alone, VASP made r²SCAN+rVV10 single points on the same structures for 1099 steps of smaller fragments without spin. Its barriers differed from our DFT code's by a mean 0.004 eV (0.6% of their mean size), and by at most 0.03."], "outcome": "The top is a saddle that was converged on DFT's forces, with a negative curvature along its mode. DFT relaxations from its two sides gave the structures before and after it. Those could stop at 0.05 eV/Å, so either may be a shelf and no true minimum.", "top_above_the_reactants_eV": {"rev-vdW-DF2": 0.73, "r²SCAN+rVV10": 0.83, "optB88-vdW": 0.66, "RPBE": 0.51, "range": "0.32 eV, 47% of their mean size (0.17 eV without RPBE)"}, "reaction_energy_eV": {"rev-vdW-DF2": -0.18, "r²SCAN+rVV10": -0.12, "optB88-vdW": -0.31, "RPBE": -0.41, "range": "0.29 eV, 114% of their mean size (0.19 eV without RPBE)", "signs": "agree"}, "rates": {"about": "By transition-state theory, at kT/h over the highest in free energy of the top and the two sides, with no tunnelling, diffusion or count of equivalent paths. Where two fragments meet, a constant is per site, and is to be multiplied by both coverages. The adsorbate's atoms vibrate harmonically on a rigid slab, with imaginary modes and those under 50 cm⁻¹ raised to that, which understates the entropy of what is loosely bound.", "°C": [200, 300, 400], "forward": {"rev-vdW-DF2_zero_point_change_to_the_top_eV": -0.14, "rev-vdW-DF2_prefactor_over_the_top_at_300_°C_per_s": "1.7e+13", "log10_rate_constant_per_s": {"rev-vdW-DF2": [6.9, 8.1, 8.9], "r²SCAN+rVV10": [5.8, 7.2, 8.1], "optB88-vdW": [7.7, 8.7, 9.4], "RPBE": [9.2, 10.0, 10.5], "range": [3.4, 2.8, 2.4], "range_without_RPBE": [1.9, 1.5, 1.3]}}, "backward": {"rev-vdW-DF2_zero_point_change_to_the_top_eV": -0.03, "rev-vdW-DF2_prefactor_over_the_top_at_300_°C_per_s": "4.6e+12", "log10_rate_constant_per_s": {"rev-vdW-DF2": [3.3, 5.0, 6.1], "r²SCAN+rVV10": [2.9, 4.6, 5.8], "optB88-vdW": [2.8, 4.5, 5.7], "RPBE": [3.2, 4.8, 6.0], "range": [0.5, 0.5, 0.4], "range_without_RPBE": [0.5, 0.5, 0.4]}}}, "in_rev-vdW-DF2": {"apart": {"cyclo[C(CHCH2)CCCHCH]*": "C to 1 Al (×4); C to 2 Al (×2)", "cyclo[C(CHCH)CCCHCH]*": "C to 2 Al (×3)", "H*": "H to 1 Al"}, "along_the_path": {"before": {"eV_against_the_top_on_the_structures_mesh": -0.36, "parting_C1–H2_Å": 1.12, "bonded": "C to 1 Al; C to 2 Al (×2)"}, "top": {"eV_against_the_top_on_the_structures_mesh": 0.0, "parting_C1–H2_Å": 1.58, "bonded": "C to 1 Al; H to 1 Al; C to 2 Al (×2)"}, "after": {"eV_against_the_top_on_the_structures_mesh": -0.48, "parting_C1–H2_Å": 2.94, "bonded": "C to 1 Al; H to 1 Al; C to 2 Al (×2)"}}, "at_the_top": {"bonds_to_the_slab_Å": {"C1–Al(s)": [2.05], "H2–Al(s)": [1.74], "C7–Al(s)": [2.03, 2.05], "C8–Al(s)": [2.09, 2.13]}, "own_bonds_Å": {"C1–C4": 1.4, "C4–C6": 1.43, "C6–C7": 1.45, "C7–C8": 1.52, "C8–C9": 1.44, "C6–C11": 1.43, "C9–C11": 1.39}, "bader_charge_e": -3.36, "bader_charges_e": {"C1": -0.63, "C4": -0.02, "C6": -0.03, "C7": -1.13, "C8": -1.08, "C9": -0.04, "C11": -0.05}, "work_function_eV": {"clean": 4.22, "with_it": 4.14}, "largest_move_of_a_slab_atom_Å": 0.31, "wavenumbers_cm-1": "896i 80 143 167 253 275 296 320 392 450 504 577 608 661 697 763 814 830 900 933 947 976 1068 1113 1150 1170 1194 1298 1317 1368 1423 1473 2938 3013 3082 3103", "structure_Å": "C1 0.00 0.00 2.11; H2 -1.00 -1.12 1.60; H3 -0.74 0.60 2.66; C4 0.89 -0.66 2.97; H5 0.75 -0.49 4.05; C6 1.88 -1.63 2.64; C7 2.12 -2.23 1.35; C8 3.33 -3.14 1.49; C9 3.68 -3.06 2.89; H10 4.51 -3.60 3.34; C11 2.83 -2.18 3.56; H12 2.91 -1.91 4.61; Al(s) 0.05 0.68 0.17; Al(s) -1.62 -1.63 0.05; Al(s) 2.38 -0.89 -0.14; Al(s) 0.84 -3.07 -0.02; Al(s) 4.73 -2.48 0.04; Al(s) 3.25 -4.71 0.11"}}, "run_times": ["a search for a fragment's poses with the learned potential PET-MAD (96 atoms): 529 s on 16 vCPUs (AMD EPYC).", "a search for a step's saddles with the learned potential PET-MAD (96 atoms): 993 s on 16 vCPUs (AMD EPYC).", "rev-vdW-DF2 search for a saddle and its ends in our DFT code, with the learned potential PET-MAD choosing the steps (96 atoms): 534 s on 16 vCPUs (Intel Xeon).", "rev-vdW-DF2 relaxation of a slab in our DFT code (84 atoms): 53 s on 16 vCPUs (Intel Xeon).", "rev-vdW-DF2 single point on a slab in our DFT code, with a search for lower electronic states, 3 runs (84 to 96 atoms): 37 to 340 s each on 16 vCPUs (AMD EPYC, Intel Xeon).", "r²SCAN+rVV10 single point on a slab in our DFT code, with a search for lower electronic states, 2 runs (84 to 96 atoms): 115 to 130 s each on 16 vCPUs (AMD EPYC).", "optB88-vdW single point on a slab in our DFT code, with a search for lower electronic states, 2 runs (84 to 96 atoms): 73 to 104 s each on 16 vCPUs (Intel Xeon).", "RPBE single point on a slab in our DFT code, with a search for lower electronic states, 2 runs (84 to 96 atoms): 44 to 116 s each on 16 vCPUs (Intel Xeon).", "searches for saddles and their ends with a learned potential, and not DFT (96 atoms): 11 s on one shared H100.", "rev-vdW-DF2 force constants of an adsorbate by finite differences in our DFT code, 2 runs (96 atoms): 943 to 1,349 s each on 16 vCPUs (Intel Xeon)."]}